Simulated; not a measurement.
{"material": "amorphous SiO₂/largely crystalline HfO₂ with an oxide layer of 75% Sr and 25% Nd", "family": "dipole layers between amorphous silica and largely crystalline hafnia", "design": {"dopant": "Nd", "codopant": "Sr", "share": 75}, "added_cations_1e14_per_cm2": {"Nd": 1.81, "Sr": 5.44}, "method": "Learned potentials made this structure. NEP89 quenched the two films, and PET-MAD relaxed them, and then, with every mass set to 25 u, melted the middle of the stack at 5000 K, held it at 3200 K for 4.5 ps, cooled it to 1400 K in 9 ps and then to 100 K, and relaxed it. r²SCAN in our DFT code at 500 eV (PAW, Γ point, dipole correction) then relaxed it for up to 12 steps, towards 0.12 eV/Å. Atoms tagged 0 stayed where the potentials put them, and those tagged 2 moved as one body. The undoped stacks' and crystalline oxides' values were calculated beforehand in our DFT code, with the same PAW files. A threshold shift is the vacuum step of a blank, which is the same stack with a layer of HfO₂, less this stack's. The learned potential is poor for open 4f shells, so it melted La in place of Nd, and only the DFT relaxation tells the two apart. There Nd is trivalent, with its 4f electrons held in the core, so their levels are left out of the gap.", "check_against_measurements": "This method missed its check: for six elements, differences between mean shifts were 0.32 V off, where 0.25 was allowed and predicting no change gives 0.44. That supports a large change's direction, and not its size. The other quantities are unchecked. No measured shift was compared for Nd. Measured with Sr alone, in other stacks: the most negative of five caps of unknown dose (Kirsch et al., Applied Physics Letters, 2008), whose shifts were 0.25 to 0.6 V in size (Sivasubramani et al., VLSI Symposium 2007).", "limits": "There is no silicon channel, gate metal or fixed charge, and the layer was put at the interface by hand. The potentials have no explicit long-range electrostatics. PET-MAD's energies favour large dipoles more than r²SCAN's do, so it probably exaggerates differences between layers. The slab's free faces can set its gap. The melt's height is fixed by an assumed volume for each oxide, which the added thickness mostly repeats.", "note": "This is one small glass. Its step scatters from glass to glass by 0.6 to 1.2 V, depending on the layer, so only the mean of many is a prediction. A state's shares are as our DFT code divides it among the atoms, and another division would give other shares.", "caution": "Some of these results are doubtful; see the notes after them.", "zero_of_the_shifts": "The blank only adds HfO₂ to HfO₂, which should shift nothing, yet its vacuum step lies 0.26 ± 0.05 V from that of the stack with no layer, for an unknown cause. So the zero of these shifts is unsure by about that much, and those from the blank were mostly more negative than the measured ones.", "threshold_shift_of_all_cells_V": {"mean": -0.955, "standard_error": 0.083, "cells": 128, "mean_from_the_stack_with_no_layer": -0.69}, "r2SCAN": {"vacuum_step_hafnia_less_silica_eV": -1.848, "slab_gap_eV": 3.595, "highest_filled_state_shares": {"O": 0.94, "Si": 0.05, "Hf": 0.0, "Sr": 0.01, "Nd": 0.0}, "lowest_empty_state_shares": {"O": 0.4, "Si": 0.0, "Hf": 0.6, "Sr": 0.0, "Nd": 0.0}, "threshold_shift_V": 0.225, "largest_force_left_eV_per_angstrom": 0.227, "dopants": {"Nd": {"effective_coordination_number": 5.61, "oxygen_bond_angstrom": 2.385, "share_of_its_oxygens_on_Si": 0.5, "share_of_its_oxygens_on_Hf": 0.5}, "Sr": {"effective_coordination_number": 5.34, "oxygen_bond_angstrom": 2.517, "share_of_its_oxygens_on_Si": 0.75, "share_of_its_oxygens_on_Hf": 0.33}}, "Si_O_Si_bridges": 41, "oxygens_on_one_Si": 14, "O_O_bonds": 0}, "structure_from_the_learned_potentials": {"cell_angstrom": [10.5, 10.5, 29.0], "elements": "O Si O Si O O O Si Si Si Si O O O O O O O Si O O O O O O O O Si Si O O O Si Si Si Si O O O O O Si O Si Si O O Si O O O Si Si Si O O Si O O O O O O O O O O Si Si O O Si O O O O Hf O Hf O Hf O O O O O O O Hf O O O O Hf O Hf Hf Hf Hf Hf O O O O O O O O Hf Hf O O O O O O O O Hf Hf O O Hf O Hf O O Hf O Hf O Hf O O Hf O Hf O Hf Hf O Hf O O O O O O O Sr O Sr O Sr Sr Nd O Nd O Sr Sr", "tags": "11100011011101111000110011011101001011001111000111100000000100000100000112211211111112122112122122112222121111211122211212222222211211212212112211111111111111111", "positions_angstrom": [[8.025, 6.817, 12.147], [5.186, 2.446, 11.036], [9.068, 4.347, 12.097], [8.991, 2.382, 6.357], [5.299, 9.043, 7.256], [9.316, 6.219, 5.271], [6.177, 2.515, 9.734], [9.356, 4.367, 13.765], [4.609, 7.704, 7.839], [3.932, 5.128, 11.314], [8.469, 5.624, 11.224], [1.771, 0.263, 10.4], [9.418, 9.768, 7.619], [10.473, 5.461, 14.051], [7.305, 5.35, 10.025], [2.264, 8.242, 11.039], [4.083, 5.273, 9.699], [3.86, 3.095, 8.145], [1.38, 1.75, 6.716], [6.755, 5.609, 5.264], [2.509, 4.857, 12.007], [4.483, 7.808, 9.424], [10.026, 8.776, 5.27], [5.055, 3.831, 6.005], [0.337, 9.703, 12.244], [8.44, 1.171, 10.201], [8.08, 2.36, 7.711], [3.949, 8.085, 10.915], [10.322, 9.72, 13.817], [10.117, 2.855, 13.866], [10.437, 7.407, 7.469], [8.001, 4.117, 17.863], [5.292, 5.45, 5.937], [2.692, 6.386, 6.288], [2.808, 1.084, 9.413], [8.342, 5.941, 8.897], [6.211, 9.208, 13.754], [9.616, 5.78, 9.977], [0.071, 2.704, 6.63], [8.96, 0.892, 5.653], [1.852, 3.98, 9.543], [1.061, 9.369, 10.827], [0.301, 0.552, 14.65], [0.964, 2.056, 14.474], [9.948, 10.167, 6.12], [8.339, 5.241, 7.456], [8.464, 3.611, 5.438], [7.441, 1.637, 9.069], [2.067, 2.033, 13.329], [4.668, 9.338, 11.502], [4.998, 3.966, 11.716], [4.161, 2.634, 6.622], [5.199, 0.071, 7.771], [8.218, 5.172, 5.837], [0.951, 0.298, 6.118], [2.693, 2.35, 5.951], [10.4, 7.28, 5.838], [2.547, 5.174, 7.381], [3.906, 0.121, 8.75], [10.447, 8.777, 9.809], [8.208, 7.57, 8.738], [5.4, 6.366, 7.304], [3.919, 6.022, 5.254], [6.625, 0.3, 8.479], [1.715, 1.569, 8.28], [3.586, 2.04, 10.519], [4.995, 1.237, 6.645], [9.597, 8.398, 8.469], [3.162, 4.442, 8.709], [3.12, 7.67, 7.182], [1.366, 6.71, 5.436], [7.437, 9.174, 14.773], [8.203, 9.841, 19.721], [1.896, 9.805, 23.742], [1.896, 6.307, 23.746], [0.108, 0.952, 17.953], [4.246, 4.747, 19.586], [1.894, 2.805, 23.742], [9.33, 1.055, 19.615], [0.282, 6.219, 20.083], [4.203, 0.882, 19.619], [5.358, 8.394, 17.842], [5.412, 4.345, 18.085], [5.489, 6.348, 20.09], [2.007, 6.516, 16.462], [4.301, 4.557, 21.732], [2.501, 4.211, 18.73], [9.55, 4.563, 21.731], [3.046, 8.056, 23.318], [5.585, 9.83, 20.071], [2.715, 9.372, 16.95], [9.554, 8.055, 21.733], [2.565, 1.396, 18.605], [3.043, 1.056, 23.315], [6.821, 1.058, 21.929], [1.441, 6.1, 18.357], [0.46, 9.805, 22.213], [5.711, 6.307, 22.217], [4.457, 8.121, 19.632], [9.337, 8.048, 19.534], [9.547, 1.062, 21.73], [1.576, 4.557, 21.928], [9.587, 9.809, 23.681], [9.585, 2.81, 23.682], [8.288, 6.288, 19.516], [9.588, 6.307, 23.688], [0.172, 2.79, 19.896], [7.23, 10.206, 16.026], [3.588, 7.717, 16.158], [9.234, 4.538, 19.543], [6.825, 4.558, 21.926], [3.033, 9.608, 19.691], [8.057, 2.806, 20.08], [7.99, 1.258, 17.998], [4.297, 1.057, 21.732], [7.148, 6.307, 23.745], [4.338, 9.808, 23.69], [3.464, 8.212, 14.334], [6.689, 2.777, 18.608], [8.292, 1.058, 23.314], [1.233, 2.604, 15.973], [4.338, 6.304, 23.686], [8.297, 8.056, 23.316], [1.58, 8.056, 21.926], [3.043, 4.555, 23.316], [7.144, 2.809, 23.743], [6.828, 8.056, 21.928], [5.707, 2.808, 22.216], [7.146, 9.806, 23.743], [1.506, 9.933, 18.358], [0.447, 8.021, 18.195], [5.708, 9.806, 22.217], [0.076, 4.63, 17.902], [0.215, 9.873, 20.083], [0.458, 2.807, 22.213], [3.207, 6.622, 19.11], [8.295, 4.558, 23.316], [1.572, 1.056, 21.926], [1.201, 2.78, 18.0], [0.46, 6.308, 22.216], [5.097, 6.412, 15.92], [6.927, 9.869, 18.072], [4.302, 8.062, 21.735], [4.334, 2.806, 23.685], [8.177, 8.242, 17.835], [5.496, 1.069, 18.119], [5.14, 2.795, 20.095], [0.347, 8.418, 14.508], [7.745, 7.656, 15.223], [4.095, 0.009, 13.483], [4.297, 6.681, 11.791], [6.122, 6.607, 13.674], [8.077, 4.316, 14.711], [1.765, 6.856, 13.293], [8.524, 1.852, 15.645], [1.009, 3.22, 11.371], [5.653, 1.41, 12.145], [6.795, 6.255, 17.356], [8.678, 9.886, 13.842], [7.126, 9.984, 11.514], [9.91, 6.876, 15.923]]}, "structure_after_r2SCAN": {"cell_angstrom": [10.5, 10.5, 29.0], "elements": "O Si O Si O O O Si Si Si Si O O O O O O O Si O O O O O O O O Si Si O O O Si Si Si Si O O O O O Si O Si Si O O Si O O O Si Si Si O O Si O O O O O O O O O O Si Si O O Si O O O O Hf O Hf O Hf O O O O O O O Hf O O O O Hf O Hf Hf Hf Hf Hf O O O O O O O O Hf Hf O O O O O O O O Hf Hf O O Hf O Hf O O Hf O Hf O Hf O O Hf O Hf O Hf Hf O Hf O O O O O O O Sr O Sr O Sr Sr Nd O Nd O Sr Sr", "tags": "11100011011101111000110011011101001011001111000111100000000100000100000112211211111112122112122122112222121111211122211212222222211211212212112211111111111111111", "positions_angstrom": [[8.04, 6.35, 12.372], [5.251, 2.463, 10.992], [8.867, 3.885, 11.84], [8.991, 2.382, 6.357], [5.299, 9.043, 7.256], [9.316, 6.219, 5.271], [6.202, 2.51, 9.676], [9.475, 3.87, 13.376], [4.609, 7.704, 7.839], [4.13, 5.163, 11.244], [8.383, 5.347, 11.197], [1.802, 0.266, 10.41], [9.418, 9.768, 7.619], [10.73, 4.904, 13.344], [7.235, 5.348, 9.965], [2.327, 8.244, 10.996], [4.148, 5.284, 9.634], [3.86, 3.095, 8.145], [1.38, 1.75, 6.716], [6.755, 5.609, 5.264], [2.781, 4.848, 12.041], [4.522, 7.832, 9.414], [10.026, 8.776, 5.27], [5.055, 3.831, 6.005], [0.388, 9.611, 12.246], [8.446, 1.11, 10.158], [8.08, 2.36, 7.711], [4.007, 8.134, 10.893], [10.422, 9.532, 13.826], [10.23, 2.363, 13.474], [10.437, 7.407, 7.469], [7.892, 4.566, 17.71], [5.292, 5.45, 5.937], [2.692, 6.386, 6.288], [2.818, 1.103, 9.408], [8.342, 5.941, 8.897], [6.347, 9.222, 13.712], [9.557, 5.705, 10.019], [0.071, 2.704, 6.63], [8.96, 0.892, 5.653], [1.888, 4.011, 9.576], [1.102, 9.358, 10.808], [0.616, 0.287, 14.659], [1.08, 1.848, 14.354], [9.948, 10.167, 6.12], [8.339, 5.241, 7.456], [8.464, 3.611, 5.438], [7.462, 1.618, 9.043], [2.31, 1.94, 13.361], [4.736, 9.375, 11.487], [5.184, 3.999, 11.632], [4.161, 2.634, 6.622], [5.199, 0.071, 7.771], [8.218, 5.172, 5.837], [0.951, 0.298, 6.118], [2.693, 2.35, 5.951], [10.4, 7.28, 5.838], [2.547, 5.174, 7.381], [3.906, 0.121, 8.75], [10.479, 8.762, 9.799], [8.208, 7.57, 8.738], [5.4, 6.366, 7.304], [3.919, 6.022, 5.254], [6.625, 0.3, 8.479], [1.715, 1.569, 8.28], [3.616, 2.063, 10.527], [4.995, 1.237, 6.645], [9.597, 8.398, 8.469], [3.162, 4.442, 8.709], [3.12, 7.67, 7.182], [1.366, 6.71, 5.436], [7.51, 9.19, 14.81], [8.123, 10.195, 19.636], [1.815, 10.13, 23.552], [1.816, 6.632, 23.557], [-0.013, 1.228, 17.756], [4.134, 5.062, 19.375], [1.813, 3.13, 23.553], [9.24, 1.374, 19.446], [0.225, 6.495, 19.881], [4.116, 1.224, 19.426], [5.285, 8.703, 17.718], [5.3, 4.668, 17.906], [5.36, 6.678, 19.886], [1.87, 6.617, 16.179], [4.22, 4.882, 21.543], [2.38, 4.515, 18.553], [9.47, 4.888, 21.542], [2.966, 8.381, 23.128], [5.477, 10.155, 19.882], [2.677, 9.539, 16.84], [9.473, 8.38, 21.543], [2.479, 1.699, 18.385], [2.962, 1.381, 23.125], [6.741, 1.383, 21.74], [1.314, 6.414, 18.098], [0.38, 10.13, 22.023], [5.631, 6.632, 22.027], [4.295, 8.447, 19.437], [9.281, 8.376, 19.381], [9.466, 1.387, 21.54], [1.495, 4.882, 21.738], [9.506, 10.134, 23.491], [9.504, 3.135, 23.493], [8.222, 6.611, 19.466], [9.508, 6.632, 23.499], [0.103, 3.1, 19.686], [7.199, 10.294, 15.972], [3.468, 7.851, 16.026], [9.16, 4.875, 19.36], [6.745, 4.884, 21.737], [2.922, 9.953, 19.535], [7.973, 3.152, 19.873], [7.889, 1.568, 17.849], [4.216, 1.382, 21.543], [7.067, 6.632, 23.556], [4.257, 10.133, 23.501], [3.441, 8.301, 14.181], [6.616, 3.136, 18.387], [8.212, 1.383, 23.125], [1.071, 2.653, 15.767], [4.257, 6.63, 23.496], [8.216, 8.381, 23.127], [1.5, 8.382, 21.737], [2.962, 4.88, 23.127], [7.064, 3.134, 23.554], [6.747, 8.381, 21.739], [5.627, 3.133, 22.027], [7.066, 10.131, 23.553], [1.428, 10.21, 18.167], [0.396, 8.343, 18.058], [5.628, 10.131, 22.028], [-0.024, 4.904, 17.645], [0.145, 10.206, 19.9], [0.377, 3.132, 22.024], [3.145, 6.948, 18.714], [8.214, 4.883, 23.126], [1.491, 1.381, 21.736], [1.115, 3.063, 17.809], [0.379, 6.633, 22.027], [5.025, 6.642, 15.866], [6.81, 10.183, 18.014], [4.222, 8.388, 21.546], [4.254, 3.132, 23.495], [8.032, 8.563, 17.829], [5.395, 1.404, 17.931], [5.072, 3.122, 19.897], [0.23, 8.1, 14.367], [7.744, 7.658, 15.312], [4.189, 0.09, 13.455], [4.411, 6.729, 11.727], [6.007, 6.787, 13.659], [8.516, 3.983, 14.638], [1.842, 6.78, 13.169], [8.82, 1.649, 15.619], [1.315, 3.26, 11.524], [5.718, 1.447, 12.111], [6.68, 6.67, 17.418], [8.818, 9.888, 13.983], [7.166, 10.085, 11.479], [9.7, 6.151, 15.332]]}, "notes_on_the_results": {"known_limit": "Where our DFT code holds a lanthanide's 4f shell in the core, it uses pslibrary's PAW files with an added f projector. That projector was set by agreement with VASP, so a repeat in VASP isn't wholly independent. "}, "run_times": ["melt and quench of 2 cells with the learned potential PET-MAD, 64 runs (161 atoms): 1,930 to 5,712 s each on 4 vCPUs (AMD EPYC, Intel Xeon).", "r²SCAN relaxation in our DFT code, 128 runs (161 atoms): 146 to 1,354 s each on 16 vCPUs (AMD EPYC, Intel Xeon).", "HSE06 single point in our DFT code, 4 runs (161 atoms): 535 to 1,103 s each on 16 vCPUs (AMD EPYC, Intel Xeon)."]}